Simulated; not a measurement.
{"formula": "Pb2Cd3(SeO3)4I2", "space_group": "P2/c", "property": "band gap", "method": {"name": "HSE06, without phonons or spin–orbit coupling, but for the values that name the coupling", "program": "dft", "known_error": "In our tests on ten halides of Tl or Pb, HSE06 without spin–orbit coupling missed the measured gap by 0.3 eV on average, either way."}, "notes": ["HSE06's band edges were sought on its k-mesh, at points where the ground state's bands lie at or near their edges, and where its own levels pointed to a narrower gap. So a place that symmetry doesn't fix is usually taken from those bands, and is only rough.", "The change that spin–orbit coupling makes to the gap is from HSE06 made self-consistent with it.", "HSE06's band edges weren't searched for again with the coupling, so its gap with that may really be narrower.", "In our tests on five halides of Tl or Pb, HSE06's gap with the coupling was 0.4 to 1.0 eV narrower than the measured one.", "Coordinates of k are in the reciprocal axes of the conventional cell."], "caution": "The crystal's structure or ground state is in some doubt; see the notes after the results.", "values": {"band_gap_eV": 3.97, "gap_type": "indirect", "valence_top_at": "near k = (0, 0.43, 0)", "conduction_bottom_at": "Γ", "least_direct_gap_eV": 4.02, "least_direct_gap_at": "Γ", "band_gap_with_spin_orbit_eV": 3.55, "gap_type_with_spin_orbit": "direct, or nearly so", "least_direct_gap_with_spin_orbit_eV": 3.55}, "structure": {"cell": {"a": 11.211, "b": 5.42, "c": 16.746, "beta": 118.21}, "sites": [["Pb", "4g", 0.2942, 0.25, 0.0048], ["Cd", "2e", 0, 0.8143, 0.25], ["Cd", "4g", 0.0065, 0.2877, 0.0919], ["Se", "4g", 0.2026, 0.2394, 0.629], ["Se", "4g", 0.2303, 0.2477, 0.3454], ["I", "4g", 0.491, 0.2413, 0.8954], ["O", "4g", 0.0738, 0.317, 0.6507], ["O", "4g", 0.1483, 0.0265, 0.0676], ["O", "4g", 0.1368, 0.1561, 0.2372], ["O", "4g", 0.1566, 0.0455, 0.3908], ["O", "4g", 0.1561, 0.4486, 0.5408], ["O", "4g", 0.1558, 0.4886, 0.8567]], "relaxed_in": "r²SCAN", "starting_structure": "a calculated one from the Materials Project"}, "ground_state": {"method": "r²SCAN", "program": "dft", "energy_above_hull_meV_per_atom": 0, "band_gap_eV": 3.39, "band_gap_with_spin_orbit_eV": 3.0, "magnetic_order": "none"}, "notes_on_the_results": {"notes": ["The remaining notes are on the crystal's structure and ground state.", "The ground state's band edges weren't searched for again with spin–orbit coupling, so its gap with that may be too wide."]}, "run_times": {"this_property": ["HSE06 single point with band energies, 2 runs (46 atoms): 69 s (6 k-points, bands at 1 k-point) and 91 s (8 k-points, bands at 6 k-points) on 32 vCPUs (Intel Xeon).", "HSE06+SOC single point with band energies (46 atoms, 6 k-points, bands at 1 k-point): 6.3 min on 32 vCPUs (Intel Xeon).", "Together these used 4.8 vCPU-hours."]}}